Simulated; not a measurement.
{"formula": "Hf2Ru5GaB2", "space_group": "P4/mbm", "property": "Mössbauer parameters", "of": {"nucleus": "99Ru"}, "method": {"name": "r²SCAN", "program": "dft", "known_error": "In our tests its isomer shifts missed 11 measured ones by 0.06 mm/s on average, of a range of 1.9."}, "notes": ["The parameters are for atoms at rest. Velocities are for the γ ray of 89.4 keV. The coupling is eQVzz, for the excited level's tabulated quadrupole moment Q of +231 mb (Stone, IAEA, INDC(NDS)-0833, 2021). A site's number counts its element's sites in the structure's order.", "The isomer shift is against Ru metal, from the density at the nucleus by a straight line that is fitted to the measured shifts of 11 sites. Four of those are complex ions, which we calculated in salts of our own choice. We haven't compared this nucleus's calculated couplings with measured ones.", "Spin–orbit coupling is left out, which can move the gradients at and beside Hf. In our tests it moved some heavy elements' by next to nothing, and Bi's in Bi₂Se₃ by over half."], "values": {"sites": {"Ru1": {"isomer_shift_mm_per_s": -0.11, "quadrupole_coupling_mm_per_s": -0.5, "Vzz_1e21_V_per_m2": -6.47, "asymmetry": 0.09, "Vzz_axis": "at right angles to c"}, "Ru2": {"isomer_shift_mm_per_s": -0.29, "quadrupole_coupling_mm_per_s": 0.15, "Vzz_1e21_V_per_m2": 1.91, "asymmetry": 0.76, "Vzz_axis": "along c"}}, "mean_isomer_shift_mm_per_s": -0.25}, "structure": {"cell": {"a": 9.287, "c": 3.057}, "sites": [["Hf", "4g", 0.1754, 0.6754, 0], ["Ru", "2c", 0, 0.5, 0.5], ["Ru", "8j", 0.0707, 0.215, 0.5], ["Ga", "2a", 0, 0, 0], ["B", "4g", 0.3753, 0.8753, 0]], "relaxed_in": "r²SCAN", "starting_structure": "a calculated one from the Alexandria database"}, "ground_state": {"method": "r²SCAN", "program": "dft", "energy_above_hull_meV_per_atom": 0, "magnetic_order": "none"}, "notes_on_the_results": {"notes": ["At Ru2, a coarser mesh of k-points changes the quadrupole coupling by 0.02 mm/s.", "By Löwdin's projections, Ru1's d orbitals hold 7.27 electrons, and dxy + dx²−y² − (dxz + dyz)/2 − dz² is +0.17, with z along the axis of Vzz; Ru2's d orbitals hold 7.35 electrons, and dxy + dx²−y² − (dxz + dyz)/2 − dz² is +0.06, with z along the axis of Vzz. These counts move charge from anions to cations, so they compare only between sites with like neighbours, and to about 0.03 electron. A positive imbalance makes Vzz more positive, but uneven p orbitals, which aren't counted, often outweigh it."]}, "run_times": {"this_property": ["r²SCAN single point with electric field gradients, 2 runs (20 atoms): 15 s (324 k-points) and 23 s (700 k-points) on 16 vCPUs (AMD EPYC).", "r²SCAN single point (20 atoms, 324 k-points): 22 s on 16 vCPUs (AMD EPYC).", "Together these used 16 vCPU-minutes."]}}